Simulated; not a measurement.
{"property": "capture of carriers at a defect's level", "host": "β-Ga₂O₃", "formula": "Ga2O3", "space_group": "C2/m", "defect": "Fe on a site of Ga next to In on a site of Ga", "symbol": "Fe_Ga–In_Ga", "level": "(0/-1)", "lies_on": "site 2 of Ga's 2 kinds (6 O at a mean 2.00 Å in the crystal) and site 2 of Ga's 2 kinds (6 O at a mean 2.00 Å in the crystal)", "series": ["Capture at the levels of Fe_Ga–In_Ga in β-Ga₂O₃", "Capture at the (0/-1) level of Fe_Ga in β-Ga₂O₃, alone and with a neighbouring defect", "Capture at the (0/-1) level of In_Ga in β-Ga₂O₃, alone and with a neighbouring defect"], "method": "Every value is calculated by DFT, and not measured, in our plane-wave PAW DFT code. Each is under its method's name: the screened hybrid HSE06; DD-r²SCAN, which is r²SCAN with a share of 1/ε∞ = 0.265 of unscreened exact exchange; the middle-range hybrid HISS; or plain r²SCAN, whose gap is too narrow. The cell has 170 sites, on r²SCAN's lattice, with one mean-value k-point and smooth cutoffs centred on 510 eV (HSE06 and HISS) and 540 eV (DD-r²SCAN and r²SCAN). Each charge's start came from a search of many sites, shapes and spins in r²SCAN and HSE06, on an earlier build. HSE06 relaxed those starts. To find two states that a downhill path joins, one charge's structure is then given the other charge and relaxed. Each method relaxed both states at those spins, and followed each along the line through the minima, with closed shells kept unpolarised. Lower electronic states were searched for at both minima's structures, and not at the other points. The points take a looser SCF tolerance than the default, which moved a test's energy by under 0.2 meV. Where the carrier leaves its orbital on the defect, the difference of the two curves is extended as a straight line. Levels have Kumagai and Oba's correction (Phys. Rev. B 89, 195205), and count from that method's own band edges. The ions beyond the cell are added, as a second vibration that a point charge displaces, to the relaxation energies, Huang–Rhys factors, light, barriers and cross-sections. Cross-sections follow Alkauskas, Yan and Van de Walle (Phys. Rev. B 90, 075202), on each method's anharmonic curves. All take HSE06's electron–phonon coupling with the bands within 26 meV of the edge, uncorrected for the cell's charge, and a point charge's Sommerfeld factor at HSE06's harmonic mean mass. That analysis is by our own code. There is no spin–orbit coupling, dispersion term, vibrational entropy or narrowing of the gap by vibrations.", "lab_check": {"result": "This kind missed most of the marks that were set before it was compared with measurements. Only its levels passed. The figures are HSE06's, mostly for Si, Ge and GaN, and no gate oxide or silicon nitride was checked.", "levels": "Passed in HSE06 and DD-r²SCAN, and missed in the other two. 55 of 57 were found, and missed by 0.13 eV on average (10% of the gap), and by up to 0.67. DD-r²SCAN's missed by 0.13, HISS's by 0.18 and r²SCAN's by 0.28. Differences within a host missed by 0.14 eV, which is 90% of their mean size, though those over 0.2 eV had the right sign in 93% of pairs. The only three in oxides (Ga₂O₃ and ZnO) were all about 0.4 eV too shallow (34 to 71% of their depth). HSE06's gaps of GaN and AlN are 8% too narrow, and the other hybrids' 5 to 16% too wide. Oxides' gaps may be further off.", "relaxation_energies": "Missed. 20 were too large by 0.17 eV on average (53% of the measured mean), as an offset and not a factor, and the other hybrids' were larger still. In GaN about 0.07 eV of that comes from how the measured ones are defined. Changes within a host were good to 28%, and those over 0.1 eV had the right sign in 96% of pairs. Ten phonon energies were 37% too low, largely as they leave out the ions beyond the cell.", "light": "Missed. All 16 energies were too low, by 0.45 eV on average (17%; DD-r²SCAN's missed by 12% and HISS's by 11%) and by up to 1.3 in ZnO, though changes over 0.2 eV within a host all had the right sign. Ten widths in GaN were within 11% on average, but their order was unreliable.", "cross_sections": "Missed badly. 30 of 44 got a value. The 16 that release under three times their relaxation energy were off by a median factor of 10, and by up to 10⁵. The other 14 were off by a median factor of about 6,000, and by up to 10¹⁰ or more, nearly all too low, as were all 7 at attractive centres.", "barriers": "Missed. The cross-sections' own had a value for only 11, which missed by 0.02 eV on average, or as much as their size. Of the 16 classical barriers on the curves, 8 were under 0.1 eV, and the rest were 0.12 to 2.3 eV. So a high barrier or a small cross-section here doesn't show that the real capture is slow."}, "known_error": "A random sample, of 69 levels of 25 defects, was repeated in HSE06 in a cell about twice as large, at one k-point. In gaps over 2 eV the levels moved by 0.3% of the gap on average, the relaxation energies by 1.5% of their mean and the barriers by 5% of theirs. In narrower gaps those were 1.3%, 7% and 27%, the last mostly in a few cases. Cross-sections typically moved under twofold, but at worst by over 10⁵ (in Ge). By the later, fuller set of those repeats, about one in nine distances between the minima, and one in seven Huang–Rhys factors, moved by 10% or more. Searching 26 crossings in all coordinates changed their barriers by about 20% of their mean, and lowered 5 by over 0.1 eV. In a small cell, VASP's HSE06 repeated 172 sums of the two relaxation energies to 0.3% of their mean in the wider gaps, and to 0.5% in the narrower. In one more it ended in another electronic state, and was 55% higher. A barrier that rests on an extended curve is rough. Searching 61 defects again, with three times the random moves, found a lower state at 7 of their 183 stable charges (4%).", "definitions": "Q is the mass-weighted distance along the straight line from the higher charge's minimum (x = 0) to the lower's (x = 1). A charge's relaxation energy is its energy at the other's structure above its own minimum. Its phonon energy is from the cell's curvature along Q about that minimum, and its Huang–Rhys factor counts the phonons in its relaxation. A barrier on the curves is the least classical energy at which the two states meet, with the carrier at its band's edge. Tunnelling or a crossing off the line can make a real activation energy far lower, and a repulsive centre's field adds to it. Marcus's is (released − λ)²/4λ, for the mean relaxation energy λ, where the two are within twofold. A capture is inverted if it releases more than the final charge's relaxation energy. Light's energies are vertical ones, between the level and that band's edge. They're given where they lie in the gap and both charges keep the carrier on the defect, and don't show that it glows. A width is at half height, for a Gaussian. It takes one vibration along the line for all those in the cell, and so is narrower than they would give wherever soft and stiff ones both take part. A cross-section is for direct capture by many phonons alone, into one final structure, and is the coefficient over √(3kT/m), with the density-of-states mass. It leaves out capture through excited or hydrogen-like states, other vibrations, Auger capture and light, so a real one can be far larger. The carrier is taken to be in its band, though many oxides trap holes by themselves. A host's atom between the sites, with an empty site beside it, has sometimes just swung aside by about 1 Å, with its bonds whole. A small v is a vacancy.", "notes_with_values_in_HSE06_unless_they_name_another_method": ["In this host HSE06 traps a hole with no defect, about 0.24 eV from its band's edge. So a defect binds one only by as much as its level is deeper than that.", "Some of these results are doubtful; see the notes after them."], "band_gap_eV": {"HSE06": 4.21, "DD-r²SCAN": 5.54, "HISS": 5.39, "r²SCAN": 3.02}, "level_above_valence_band_eV": {"HSE06": 3.73, "DD-r²SCAN": 4.53, "HISS": 4.05, "r²SCAN": 3.14}, "distance_between_the_minima_u½Å": {"HSE06": 1.46, "DD-r²SCAN": 1.49, "HISS": 1.48, "r²SCAN": 1.33}, "longest_move_of_an_atom_Å": {"HSE06": 0.14, "DD-r²SCAN": 0.14, "HISS": 0.14, "r²SCAN": 0.12}, "part_of_each_relaxation_energy_from_ions_beyond_the_cell_eV": 0.3, "states": [{"charge": 0, "net_spin_μB": 5, "structure_in_HSE06": "One Fe lies on a 6-fold site of Ga, with 6 O at 1.95 to 2.14 Å. One In lies on a 6-fold site of Ga, with 6 O at 2.08 to 2.20 Å. Those two atoms are 3.19 Å apart.", "relaxation_energy_eV": {"HSE06": 0.97, "DD-r²SCAN": 1.04, "HISS": 1.07, "r²SCAN": 0.78}, "phonon_energy_meV": {"HSE06": 54, "DD-r²SCAN": 55, "HISS": 57, "r²SCAN": 49}, "Huang_Rhys_factor": {"HSE06": 16.0, "DD-r²SCAN": 17.0, "HISS": 17.0, "r²SCAN": 13.0}}, {"charge": -1, "net_spin_μB": 4, "structure_in_HSE06": "One Fe lies on a 6-fold site of Ga, with 6 O at 2.00 to 2.24 Å. Those two atoms are 3.16 Å apart.", "relaxation_is_a_rough_one_from_an_extended_curve_in": "r²SCAN", "relaxation_energy_eV": {"HSE06": 0.93, "DD-r²SCAN": 1.01, "HISS": 1.04, "r²SCAN": 0.64}, "phonon_energy_meV": {"HSE06": 49, "DD-r²SCAN": 50, "HISS": 51, "r²SCAN": 38}, "Huang_Rhys_factor": {"HSE06": 17.0, "DD-r²SCAN": 18.0, "HISS": 18.0, "r²SCAN": 13.0}}], "electron_capture": {"reaction": "Fe_Ga–In_Ga(0) + e⁻ → Fe_Ga–In_Ga(-1)", "centre": "neutral", "energy_released_eV": {"HSE06": 0.48, "DD-r²SCAN": 1.01, "HISS": 1.34, "r²SCAN": -0.11}, "barrier_on_the_curves_eV": {"HSE06": 0.06, "DD-r²SCAN": 0.0, "HISS": 0.02}, "Marcus's_barrier_eV": {"HSE06": 0.06, "DD-r²SCAN": 0.0, "HISS": 0.02, "r²SCAN": 0.24}, "emitted_light_eV": {"HISS": 0.3}, "absorbed_light_that_frees_the_carrier_eV": {"HSE06": 1.45, "DD-r²SCAN": 2.05, "HISS": 2.41, "r²SCAN": 0.66}, "direct_multiphonon_cross_section_at_300_K_cm²": {"HSE06": 1.1e-16, "DD-r²SCAN": 8.5e-16, "HISS": 5.4e-16, "r²SCAN": 6.6e-20}, "its_range_among_the_hybrids_in_decades": 0.9, "in_HSE06": {"coupling_eV_per_u½Å": 0.018, "coupling_taken_at": "Fe_Ga–In_Ga(-1)", "Sommerfeld_factor_at_300_K": 1.0, "coefficient_at_300_K_cm³_per_s": 2.4e-09, "cross_section_cm²": {"150 K": 1.2e-16, "450 K": 1.1e-16}, "its_activation_energy_near_300_K_eV": 0.0}}, "hole_capture": {"reaction": "Fe_Ga–In_Ga(-1) + h⁺ → Fe_Ga–In_Ga(0)", "centre": "attractive", "energy_released_eV": {"HSE06": 3.73, "DD-r²SCAN": 4.53, "HISS": 4.05, "r²SCAN": 3.14}, "barrier_on_the_curves_eV": {"DD-r²SCAN": "over 2.5"}, "Marcus's_barrier_eV": {"HSE06": 2.02, "DD-r²SCAN": "over 2.5", "HISS": 2.12, "r²SCAN": 2.09}, "emitted_light_eV": {"HSE06": 2.76, "DD-r²SCAN": 3.49, "HISS": 2.98, "r²SCAN": 2.36}, "its_width_at_0_K_eV": {"HSE06": 0.57, "DD-r²SCAN": 0.59, "HISS": 0.6, "r²SCAN": 0.53}, "absorbed_light_that_frees_the_carrier_eV": {"DD-r²SCAN": 5.54, "HISS": 5.09}, "doubts_on_the_cross_section": "In HSE06 the capture releases over three times its relaxation energy, where one vibration gives far too little, and other routes usually take over. An attractive centre often captures much faster through its hydrogen-like states.", "direct_multiphonon_cross_section_at_300_K_cm²": {"HSE06": "under 1e-24", "DD-r²SCAN": "under 1e-24", "HISS": "under 1e-24", "r²SCAN": "under 1e-24"}, "in_HSE06": {"coupling_eV_per_u½Å": 0.0067, "coupling_taken_at": "Fe_Ga–In_Ga(0)", "Sommerfeld_factor_at_300_K": 28.0}}, "agreement_between_methods": {"the_level_lies": {"in the gap's upper half": "HSE06, DD-r²SCAN and HISS", "outside the gap": "r²SCAN"}, "the_lower_barrier_on_the_curves_is": {"the electron's": "HSE06, DD-r²SCAN, HISS and r²SCAN"}, "the_electron's_capture_is": {"not inverted": "HSE06 and r²SCAN", "inverted": "DD-r²SCAN and HISS"}, "the_hole's_capture_is": {"inverted": "HSE06, DD-r²SCAN, HISS and r²SCAN"}, "range_of_λ_among_the_hybrids_as_percent_of_its_mean": 10}, "atoms_in_HSE06": {"orbital_that_takes_the_carrier": "By Löwdin's projections at x = 0.5 and one k-point, which can make like atoms differ, it has 93% on Fe1 (mostly d), and 0% on the half of the atoms that is furthest from the defect.", "bonds_and_near_distances_that_change_most_Å_from_0_to_-1": ["O3–Fe1 1.962 → 2.083", "O1–Fe1 1.950 → 2.070", "O9–Fe1 2.135 → 2.238", "O8–Fe1 2.119 → 2.217", "Ga1–O3 1.953 → 1.894", "Ga1–O8 2.062 → 2.004"], "columns": "atom | place at x = 0, in Å from the defect's middle | move to x = 1, in Å | moments at x = 0 and 1, in μB | Bader charges likewise", "nearest_atoms": ["In1 | 0.88 0.77 1.08 | -0.02 0.00 -0.02 | 0.01 0.01 | 2.01 2.01", "O1 | -0.53 -2.31 -2.22 | 0.08 -0.11 -0.03 | 0.14 0.05 | -1.32 -1.35", "O2 | -2.81 -0.76 -1.39 | -0.04 0.01 -0.01 | 0.12 0.07 | -1.32 -1.35", "O3 | -0.51 0.79 -2.22 | 0.07 0.11 -0.03 | 0.14 0.05 | -1.32 -1.35", "O4 | 1.05 -0.85 -0.38 | 0.04 -0.02 0.04 | 0.09 0.05 | -1.34 -1.35", "O5 | 2.93 0.77 1.43 | -0.01 0.00 0.01 | 0.00 0.00 | -1.34 -1.34", "O6 | 0.48 2.44 2.28 | 0.02 0.01 0.00 | 0.00 0.00 | -1.33 -1.34", "O7 | 0.48 -0.90 2.29 | -0.02 0.00 0.01 | 0.00 0.00 | -1.33 -1.34", "O8 | -1.13 0.80 0.32 | 0.00 0.12 0.03 | 0.07 0.04 | -1.34 -1.35", "O9 | -1.02 -2.32 0.38 | 0.02 -0.11 0.04 | 0.07 0.03 | -1.34 -1.35", "O10 | 1.02 2.38 -0.40 | 0.02 0.03 0.01 | 0.00 0.00 | -1.34 -1.35", "Ga1 | -0.89 2.31 -1.05 | 0.00 0.00 -0.01 | 0.01 0.00 | 2.05 2.05"]}, "curves_in_HSE06": {"columns": "x | Q in u½Å | the cell's energy in eV above its own minimum, of Fe_Ga–In_Ga(0) | of Fe_Ga–In_Ga(-1). Brackets mark a point that the curve leaves out, as one charge's electrons are changing their state there or before it, and a dash one that wasn't obtained.", "points": ["-1.76 | -2.57 | 2.615 | –", "-1.32 | -1.92 | 1.414 | –", "-0.88 | -1.29 | 0.613 | –", "-0.44 | -0.65 | 0.149 | (1.289)", "0.00 | 0.00 | 0.000 | 0.637", "0.25 | 0.36 | 0.045 | 0.354", "0.50 | 0.73 | 0.176 | 0.156", "0.75 | 1.09 | 0.388 | 0.038", "1.00 | 1.46 | 0.676 | 0.000", "1.48 | 2.15 | 1.418 | 0.134", "2.01 | 2.94 | 2.531 | 0.588", "2.58 | 3.76 | 3.980 | 1.386", "3.20 | 4.66 | 5.816 | 2.584"]}, "host_crystal": {"primitive_cell_Å": ["0.0000 3.0398 0.0000", "-1.3888 0.0000 5.6410", "6.1283 -1.5199 0.0022"], "supercell_matrix": [[-2, -2, -1], [-4, 1, 0], [1, -1, -2]], "nearest_image_Å": 12.6, "means_over_directions_in_r²SCAN": {"optical_permittivity": 3.78, "static_permittivity": 11.0, "mean_longitudinal_optical_phonon_meV": 80}, "masses_of_one_band_and_valley_in_HSE06": {"electron": {"density_of_states": 0.27, "harmonic_mean": 0.27}, "hole": {"density_of_states": 3.7, "harmonic_mean": 3.6}}}, "notes_on_the_results": {"notes_with_values_in_HSE06_unless_they_name_another_method": ["In r²SCAN the level lies outside the gap, so one of the two charges would give up its carrier to a band."]}, "run_times": ["HSE06 relaxation and search for lower electronic states in our DFT code, 3 runs (170 atoms): 31 to 50 s each on one H100.", "HSE06 in our DFT code: both charges' relaxations, the points of both curves, and the searches for lower electronic states (170 atoms): 325 s on one H100.", "HSE06 relaxation of the perfect supercell, and band edges in the primitive cell, in our DFT code (170 atoms): 19 s on one H200.", "HSE06 electron–phonon couplings with the band edges in our DFT code (170 atoms): 269 s on one H100.", "DD-r²SCAN in our DFT code: both charges' relaxations, the points of both curves, and the searches for lower electronic states (170 atoms): 412 s on one H100.", "DD-r²SCAN relaxation of the perfect supercell, and band edges in the primitive cell, in our DFT code (170 atoms): 17 s on one H200.", "HISS in our DFT code: both charges' relaxations, the points of both curves, and the searches for lower electronic states (170 atoms): 432 s on one H100.", "HISS relaxation of the perfect supercell, and band edges in the primitive cell, in our DFT code (170 atoms): 51 s on one H200.", "r²SCAN in our DFT code: both charges' relaxations, the points of both curves, and the searches for lower electronic states (170 atoms): 1,476 s on 32 vCPUs (Intel Xeon 6975P-C).", "r²SCAN relaxation of the perfect supercell, and band edges in the primitive cell, in our DFT code (170 atoms): 20 s on 32 vCPUs (AMD EPYC)."]}